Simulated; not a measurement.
{"formula": "V4SbS8", "space_group": "F-43m", "property": "magnetocrystalline anisotropy and orbital moments", "method": {"name": "r²SCAN with spin–orbit coupling, by second variation with a local stand-in for r²SCAN's exchange–correlation kernel in the spins' response", "program": "dft", "known_error": "We haven't tested its orbital moments against measurements."}, "notes": ["Orbital moments are means over a site's atoms, within atomic spheres, in second variation, and positive where parallel to the atom's spin.", "The finest k-mesh has 216 points, with 145 empty bands and a smearing of 0.1 eV.", "An element's sites are numbered as they come in the structure.", "The remaining notes are on the crystal's structure and ground state.", "Without a U, r²SCAN can turn an insulating sulfide or selenide with moments into a metal, as r²SCAN did GaV₄S₈ in our tests, though most such metals had no gap in HSE06 either.", "r²SCAN can give a metal moments that are too large, or that the real one lacks, and can choose the wrong order."], "structure": {"cell": {"a": 10.093}, "sites": [["V", "16e", 0.3901, 0.3901, 0.3901], ["Sb", "4a", 0, 0, 0], ["S", "16e", 0.1435, 0.1435, 0.1435], ["S", "16e", 0.6221, 0.6221, 0.6221]], "relaxed_in": "r²SCAN", "starting_structure": "a calculated one from the Alexandria database"}, "values": {"anisotropy_constant_MJ_per_m3": null, "spin_magnetisation_T": 0.34, "orbital_moments_μB": {"spins along a": {"V": -0.023, "Sb": -0.003}}}, "ground_state": {"method": "r²SCAN", "program": "dft", "energy_above_hull_meV_per_atom": 67, "magnetic_order": "ferromagnetic"}, "notes_on_the_results": {"notes": ["Spin–orbit coupling is added to the collinear state by second variation. In r²SCAN the spin moments within atomic spheres are V 1.69, S1 −0.08, S2 −0.09 μB.", "The crystal and its order are cubic, so to second order in the coupling no direction is favoured. The fourth-order constant that is left isn't calculated. In a metal it is usually some hundredths of a MJ/m³, but can be much more where an atom has a large orbital moment."]}, "run_times": {"this_property": ["r²SCAN single point with force-theorem magnetic anisotropy (13 atoms, 6×6×6 k-mesh, spin-polarised): 3.0 min on 4 vCPUs (Intel Xeon)."]}}